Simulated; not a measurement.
{"property": "capture of carriers at a defect's level", "host": "wurtzite ZnO", "formula": "ZnO", "space_group": "P6_3mc", "defect": "Ag on a site of Zn next to N on a site of O", "symbol": "Ag_Zn–N_O", "level": "(0/-1)", "series": ["Capture at the levels of Ag_Zn–N_O in wurtzite ZnO", "Capture at the (0/-1) level of Ag_Zn in wurtzite ZnO, alone and with a neighbouring defect", "Capture at the (0/-1) level of N_O in wurtzite ZnO, alone and with a neighbouring defect"], "method": "Every value is calculated by DFT, and not measured, in our plane-wave PAW DFT code. Each is under its method's name: the screened hybrid HSE06; DD-r²SCAN, which is r²SCAN with a share of 1/ε∞ = 0.229 of unscreened exact exchange; the middle-range hybrid HISS; or plain r²SCAN, whose gap is too narrow. The cell has 140 sites, on r²SCAN's lattice, with one mean-value k-point and smooth cutoffs centred on 510 eV (HSE06 and HISS) and 540 eV (DD-r²SCAN and r²SCAN). Each charge's start came from a search of many sites, shapes and spins in r²SCAN and HSE06, on an earlier build. HSE06 relaxed those starts. To find two states that a downhill path joins, one charge's structure is then given the other charge and relaxed. Each method relaxed both states at those spins, and followed each along the line through the minima, with closed shells kept unpolarised. Lower electronic states were searched for at both minima's structures, and not at the other points. The points take a looser SCF tolerance than the default, which moved a test's energy by under 0.2 meV. Where the carrier leaves its orbital on the defect, the difference of the two curves is extended as a straight line. Levels have Kumagai and Oba's correction (Phys. Rev. B 89, 195205), and count from that method's own band edges. The ions beyond the cell are added, as a second vibration that a point charge displaces, to the relaxation energies, Huang–Rhys factors, light, barriers and cross-sections. Cross-sections follow Alkauskas, Yan and Van de Walle (Phys. Rev. B 90, 075202), on each method's anharmonic curves. All take HSE06's electron–phonon coupling with the bands within 26 meV of the edge, uncorrected for the cell's charge, and a point charge's Sommerfeld factor at HSE06's harmonic mean mass. That analysis is by our own code. There is no spin–orbit coupling, dispersion term, vibrational entropy or narrowing of the gap by vibrations.", "lab_check": {"result": "This kind missed most of the marks that were set before it was compared with measurements. Only its levels passed. The figures are HSE06's, mostly for Si, Ge and GaN, and no gate oxide or silicon nitride was checked.", "levels": "Passed in HSE06 and DD-r²SCAN, and missed in the other two. 55 of 57 were found, and missed by 0.13 eV on average (10% of the gap), and by up to 0.67. DD-r²SCAN's missed by 0.13, HISS's by 0.18 and r²SCAN's by 0.28. Differences within a host missed by 0.14 eV, which is 90% of their mean size, though those over 0.2 eV had the right sign in 93% of pairs. The only three in oxides (Ga₂O₃ and ZnO) were all about 0.4 eV too shallow (34 to 71% of their depth). HSE06's gaps of GaN and AlN are 8% too narrow, and the other hybrids' 5 to 16% too wide. Oxides' gaps may be further off.", "relaxation_energies": "Missed. 20 were too large by 0.17 eV on average (53% of the measured mean), as an offset and not a factor, and the other hybrids' were larger still. In GaN about 0.07 eV of that comes from how the measured ones are defined. Changes within a host were good to 28%, and those over 0.1 eV had the right sign in 96% of pairs. Ten phonon energies were 37% too low, largely as they leave out the ions beyond the cell.", "light": "Missed. All 16 energies were too low, by 0.45 eV on average (17%; DD-r²SCAN's missed by 12% and HISS's by 11%) and by up to 1.3 in ZnO, though changes over 0.2 eV within a host all had the right sign. Ten widths in GaN were within 11% on average, but their order was unreliable.", "cross_sections": "Missed badly. 30 of 44 got a value. The 16 that release under three times their relaxation energy were off by a median factor of 10, and by up to 10⁵. The other 14 were off by a median factor of about 6,000, and by up to 10¹⁰ or more, nearly all too low, as were all 7 at attractive centres.", "barriers": "Missed. The cross-sections' own had a value for only 11, which missed by 0.02 eV on average, or as much as their size. Of the 16 classical barriers on the curves, 8 were under 0.1 eV, and the rest were 0.12 to 2.3 eV. So a high barrier or a small cross-section here doesn't show that the real capture is slow."}, "known_error": "A random sample, of 69 levels of 25 defects, was repeated in HSE06 in a cell about twice as large, at one k-point. In gaps over 2 eV the levels moved by 0.3% of the gap on average, the relaxation energies by 1.5% of their mean and the barriers by 5% of theirs. In narrower gaps those were 1.3%, 7% and 27%, the last mostly in a few cases. Cross-sections typically moved under twofold, but at worst by over 10⁵ (in Ge). By the later, fuller set of those repeats, about one in nine distances between the minima, and one in seven Huang–Rhys factors, moved by 10% or more. Searching 26 crossings in all coordinates changed their barriers by about 20% of their mean, and lowered 5 by over 0.1 eV. In a small cell, VASP's HSE06 repeated 172 sums of the two relaxation energies to 0.3% of their mean in the wider gaps, and to 0.5% in the narrower. In one more it ended in another electronic state, and was 55% higher. A barrier that rests on an extended curve is rough. Searching 61 defects again, with three times the random moves, found a lower state at 7 of their 183 stable charges (4%).", "definitions": "Q is the mass-weighted distance along the straight line from the higher charge's minimum (x = 0) to the lower's (x = 1). A charge's relaxation energy is its energy at the other's structure above its own minimum. Its phonon energy is from the cell's curvature along Q about that minimum, and its Huang–Rhys factor counts the phonons in its relaxation. A barrier on the curves is the least classical energy at which the two states meet, with the carrier at its band's edge. Tunnelling or a crossing off the line can make a real activation energy far lower, and a repulsive centre's field adds to it. Marcus's is (released − λ)²/4λ, for the mean relaxation energy λ, where the two are within twofold. A capture is inverted if it releases more than the final charge's relaxation energy. Light's energies are vertical ones, between the level and that band's edge. They're given where they lie in the gap and both charges keep the carrier on the defect, and don't show that it glows. A width is at half height, for a Gaussian. It takes one vibration along the line for all those in the cell, and so is narrower than they would give wherever soft and stiff ones both take part. A cross-section is for direct capture by many phonons alone, into one final structure, and is the coefficient over √(3kT/m), with the density-of-states mass. It leaves out capture through excited or hydrogen-like states, other vibrations, Auger capture and light, so a real one can be far larger. The carrier is taken to be in its band, though many oxides trap holes by themselves. A host's atom between the sites, with an empty site beside it, has sometimes just swung aside by about 1 Å, with its bonds whole. A small v is a vacancy.", "band_gap_eV": {"HSE06": 2.54, "DD-r²SCAN": 3.35, "HISS": 3.46, "r²SCAN": 1.26}, "level_above_valence_band_eV": {"HSE06": 1.28, "DD-r²SCAN": 1.68, "HISS": 1.66, "r²SCAN": 0.67}, "distance_between_the_minima_u½Å": {"HSE06": 2.22, "DD-r²SCAN": 2.18, "HISS": 2.24, "r²SCAN": 2.17}, "longest_move_of_an_atom_Å": {"HSE06": 0.13, "DD-r²SCAN": 0.14, "HISS": 0.17, "r²SCAN": 0.15}, "part_of_each_relaxation_energy_from_ions_beyond_the_cell_eV": 0.21, "states": [{"charge": 0, "net_spin_μB": 2, "structure_in_HSE06": "One Ag lies on a 4-fold site of Zn, with 1 N at 2.02 Å and 3 O at 2.15 to 2.25 Å. One N lies on a 4-fold site of O, with 3 Zn at 1.97 to 2.08 Å and 1 Ag at 2.02 Å. Those two atoms are 2.02 Å apart.", "relaxation_energy_eV": {"HSE06": 0.6, "DD-r²SCAN": 0.68, "HISS": 0.8, "r²SCAN": 0.4}, "phonon_energy_meV": {"HSE06": 26, "DD-r²SCAN": 29, "HISS": 31, "r²SCAN": 19}, "Huang_Rhys_factor": {"HSE06": 18.0, "DD-r²SCAN": 19.0, "HISS": 22.0, "r²SCAN": 13.0}}, {"charge": -1, "net_spin_μB": 1, "structure_in_HSE06": "One Ag lies on a 4-fold site of Zn, with 1 N at 2.14 Å and 3 O at 2.25 Å. One N lies on a 4-fold site of O, with 3 Zn at 1.92 Å and 1 Ag at 2.14 Å. Those two atoms are 2.14 Å apart.", "relaxation_energy_eV": {"HSE06": 0.69, "DD-r²SCAN": 0.82, "HISS": 0.99, "r²SCAN": 0.47}, "phonon_energy_meV": {"HSE06": 29, "DD-r²SCAN": 34, "HISS": 39, "r²SCAN": 21}, "Huang_Rhys_factor": {"HSE06": 20.0, "DD-r²SCAN": 21.0, "HISS": 23.0, "r²SCAN": 15.0}}], "electron_capture": {"reaction": "Ag_Zn–N_O(0) + e⁻ → Ag_Zn–N_O(-1)", "centre": "neutral", "energy_released_eV": {"HSE06": 1.26, "DD-r²SCAN": 1.67, "HISS": 1.8, "r²SCAN": 0.59}, "barrier_on_the_curves_eV": {"r²SCAN": 0.01}, "Marcus's_barrier_eV": {"HSE06": 0.15, "DD-r²SCAN": 0.29, "HISS": 0.23, "r²SCAN": 0.01}, "emitted_light_eV": {"HSE06": 0.57, "DD-r²SCAN": 0.85, "HISS": 0.82, "r²SCAN": 0.13}, "its_width_at_0_K_eV": {"HSE06": 0.4, "DD-r²SCAN": 0.44, "HISS": 0.49}, "absorbed_light_that_frees_the_carrier_eV": {"HSE06": 1.86, "DD-r²SCAN": 2.35, "HISS": 2.6, "r²SCAN": 0.99}, "doubts_on_the_cross_section": "With the coupling at Ag_Zn–N_O(0) instead, HSE06 gives 4.5e-18 cm².", "direct_multiphonon_cross_section_at_300_K_cm²": {"HSE06": 5.4e-17, "DD-r²SCAN": 4.3e-18, "HISS": 1.2e-17, "r²SCAN": 7.7e-16}, "its_range_among_the_hybrids_in_decades": 1.1, "in_HSE06": {"coupling_eV_per_u½Å": 0.011, "coupling_taken_at": "Ag_Zn–N_O(-1)", "Sommerfeld_factor_at_300_K": 1.0, "coefficient_at_300_K_cm³_per_s": 1.3e-09, "cross_section_cm²": {"150 K": 3e-17, "450 K": 8.4e-17}, "its_activation_energy_near_300_K_eV": 0.03}}, "hole_capture": {"reaction": "Ag_Zn–N_O(-1) + h⁺ → Ag_Zn–N_O(0)", "centre": "attractive", "energy_released_eV": {"HSE06": 1.28, "DD-r²SCAN": 1.68, "HISS": 1.66, "r²SCAN": 0.67}, "barrier_rests_on_an_extended_curve_in": "HSE06, DD-r²SCAN, HISS and r²SCAN", "barrier_on_the_curves_eV": {"r²SCAN": 0.05}, "Marcus's_barrier_eV": {"HSE06": 0.16, "DD-r²SCAN": 0.29, "HISS": 0.16, "r²SCAN": 0.03}, "emitted_light_eV": {"HSE06": 0.68, "DD-r²SCAN": 1.0, "HISS": 0.86, "r²SCAN": 0.27}, "its_width_at_0_K_eV": {"HSE06": 0.35, "DD-r²SCAN": 0.37, "HISS": 0.4}, "absorbed_light_that_frees_the_carrier_eV": {"HSE06": 1.97, "DD-r²SCAN": 2.49, "HISS": 2.64, "r²SCAN": 1.13}, "doubts_on_the_cross_section": "With the coupling at Ag_Zn–N_O(-1) instead, HSE06 gives 2.6e-16 cm². An attractive centre often captures much faster through its hydrogen-like states. A value over 2.5e-14 cm² passes what s-wave scattering allows at 300 K, so it only shows that the capture is very fast.", "direct_multiphonon_cross_section_at_300_K_cm²": {"HSE06": 3e-15, "DD-r²SCAN": 1.8e-17, "HISS": 4.4e-16, "r²SCAN": 2.3e-13}, "its_range_among_the_hybrids_in_decades": 2.2, "in_HSE06": {"coupling_eV_per_u½Å": 0.048, "coupling_taken_at": "Ag_Zn–N_O(0)", "Sommerfeld_factor_at_300_K": 15.0, "coefficient_at_300_K_cm³_per_s": 2.7e-08, "cross_section_cm²": {"150 K": 2e-15, "450 K": 5.6e-15}, "its_activation_energy_near_300_K_eV": 0.03}}, "agreement_between_methods": {"the_level_lies": {"in the gap's upper half": "HSE06, DD-r²SCAN and r²SCAN", "in the gap's lower half": "HISS"}, "the_lower_barrier_on_the_curves_is": {"the electron's": "HSE06, DD-r²SCAN and HISS", "neither, within 0.05 eV or both too high": "r²SCAN"}, "the_electron's_capture_is": {"inverted": "HSE06, DD-r²SCAN, HISS and r²SCAN"}, "the_hole's_capture_is": {"inverted": "HSE06, DD-r²SCAN, HISS and r²SCAN"}, "range_of_λ_among_the_hybrids_as_percent_of_its_mean": 32}, "atoms_in_HSE06": {"orbital_that_takes_the_carrier": "By Löwdin's projections at x = 0.5 and one k-point, which can make like atoms differ, it has 45% on N1 (mostly p), 14% on Ag1 (mostly d), 8% on O1 (mostly p) and 5% on Zn3 (mostly d), and 2% on the half of the atoms that is furthest from the defect.", "bonds_and_near_distances_that_change_most_Å_from_0_to_-1": ["N1–Zn3 2.081 → 1.925", "Ag1–N1 2.020 → 2.145", "O1–Ag1 2.147 → 2.255", "O4–Zn3 1.949 → 2.017", "Zn2–N1 1.983 → 1.924", "O5–Zn3 1.945 → 1.991"], "columns": "atom | place at x = 0, in Å from the defect's middle | move to x = 1, in Å | moments at x = 0 and 1, in μB | Bader charges likewise", "nearest_atoms": ["Ag1 | 0.02 -0.09 -1.01 | -0.02 0.10 -0.08 | 0.46 0.26 | 0.83 0.68", "N1 | -0.02 0.09 1.01 | 0.01 -0.08 0.05 | 0.92 0.50 | -1.00 -1.24", "Zn1 | -1.71 0.97 1.49 | 0.08 -0.01 -0.03 | 0.05 0.03 | 1.28 1.25", "Zn2 | 1.70 0.95 1.50 | -0.08 0.00 -0.03 | 0.06 0.03 | 1.28 1.25", "Zn3 | 0.00 -1.93 1.50 | -0.01 0.06 -0.04 | 0.08 0.03 | 1.29 1.25", "O1 | 0.00 -2.07 -1.84 | 0.00 -0.05 0.00 | 0.11 0.03 | -1.24 -1.28", "O2 | 1.77 1.04 -1.80 | 0.06 0.04 -0.03 | 0.06 0.03 | -1.26 -1.28", "O3 | -1.77 1.03 -1.80 | -0.07 0.05 -0.04 | 0.05 0.03 | -1.27 -1.28", "O4 | 0.00 -1.84 3.45 | 0.00 -0.04 0.03 | 0.04 0.02 | -1.29 -1.31", "O5 | 1.62 -2.79 0.84 | 0.01 -0.04 0.02 | 0.01 0.00 | -1.30 -1.31"]}, "curves_in_HSE06": {"columns": "x | Q in u½Å | the cell's energy in eV above its own minimum, of Ag_Zn–N_O(0) | of Ag_Zn–N_O(-1). Brackets mark a point that the curve leaves out, as one charge's electrons are changing their state there or before it, and a dash one that wasn't obtained.", "points": ["-2.53 | -5.61 | 2.586 | –", "-1.84 | -4.09 | 1.394 | (3.388)", "-1.21 | -2.68 | 0.601 | 2.204", "-0.59 | -1.31 | 0.143 | 1.194", "0.00 | 0.00 | 0.000 | 0.486", "0.25 | 0.55 | 0.025 | 0.276", "0.50 | 1.11 | 0.100 | 0.124", "0.75 | 1.66 | 0.223 | 0.031", "1.00 | 2.22 | 0.389 | 0.000", "1.53 | 3.39 | (0.823) | 0.146", "2.07 | 4.59 | – | 0.611", "2.60 | 5.77 | – | 1.417", "3.14 | 6.96 | – | 2.625"]}, "host_crystal": {"primitive_cell_Å": ["3.2354 0.0000 0.0000", "-1.6177 2.8020 0.0000", "0.0000 0.0000 5.2115"], "supercell_matrix": [[2, 4, -1], [1, -3, -1], [-4, -3, -1]], "nearest_image_Å": 12.4, "means_over_directions_in_r²SCAN": {"optical_permittivity": 4.36, "static_permittivity": 9.08, "mean_longitudinal_optical_phonon_meV": 70}, "masses_of_one_band_and_valley_in_HSE06": {"electron": {"density_of_states": 0.25, "harmonic_mean": 0.25}, "hole": {"density_of_states": 1.7, "harmonic_mean": 0.7}}}, "run_times": ["HSE06 relaxation and search for lower electronic states in our DFT code, 3 runs (140 atoms): 26 to 34 s each on one H100.", "HSE06 in our DFT code: both charges' relaxations, the points of both curves, and the searches for lower electronic states (140 atoms): 246 s on one H100.", "HSE06 relaxation of the perfect supercell, and band edges in the primitive cell, in our DFT code (140 atoms): 13 s on one H200.", "HSE06 electron–phonon couplings with the band edges in our DFT code (140 atoms): 151 s on one H100.", "DD-r²SCAN in our DFT code: both charges' relaxations, the points of both curves, and the searches for lower electronic states (140 atoms): 346 s on one H100.", "DD-r²SCAN relaxation of the perfect supercell, and band edges in the primitive cell, in our DFT code (140 atoms): 17 s on one H200.", "HISS in our DFT code: both charges' relaxations, the points of both curves, and the searches for lower electronic states (140 atoms): 370 s on one H100.", "HISS relaxation of the perfect supercell, and band edges in the primitive cell, in our DFT code (140 atoms): 26 s on one H200.", "r²SCAN in our DFT code: both charges' relaxations, the points of both curves, and the searches for lower electronic states (140 atoms): 989 s on 32 vCPUs (AMD EPYC 9755).", "r²SCAN relaxation of the perfect supercell, and band edges in the primitive cell, in our DFT code (140 atoms): 12 s on 32 vCPUs (AMD EPYC)."]}